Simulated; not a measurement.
{"formula": "MgRuGa", "space_group": "Amm2", "property": "Bader charges", "method": {"name": "r²SCAN, with Bader's analysis of the density", "program": "our DFT code", "known_error": "In our tests on over 100 crystals, our DFT code's and VASP's mean charges of an element differed by 0.01 e in the median, and by about 0.3 e at most, in perchlorates, where our DFT code's match a calculation with all the electrons."}, "notes": ["Sites are numbered by element in the order of the structure's list, and are given only where an element's atoms differ by 0.05 e or more.", "A Bader charge is not an oxidation state: in a salt it's usually smaller, and in an alloy it also counts how the atoms share the space.", "Our own script averages the atoms' charges, and gives any maximum of the density on a bond between two like atoms of a non-metal or metalloid to those atoms.", "Electrons between the atoms, as in an electride, count as an atom's unless the density has a maximum there."], "caution": "The crystal's structure or ground state is in some doubt; see the notes after the results.", "structure": {"cell": {"a": 3.153, "b": 4.338, "c": 13.173}, "sites": [["Mg", "2a", 0, 0, 0], ["Mg", "2b", 0.5, 0, 0.1907], ["Ru", "2a", 0, 0, 0.3622], ["Ru", "2a", 0, 0, 0.6623], ["Ga", "2b", 0.5, 0, 0.514], ["Ga", "2b", 0.5, 0, 0.8192]], "relaxed_in": "r²SCAN", "starting_structure": "a calculated one from the Alexandria database"}, "values": {"mean_charges_e": {"Mg": 1.57, "Ru": -1.33, "Ga": -0.24}, "charges_of_unlike_sites_e": {"Ru1": -1.1, "Ru2": -1.55, "Ga1": -0.44, "Ga2": -0.04}, "mean_basin_volumes_Å3": {"Mg": 5.5, "Ru": 22.9, "Ga": 16.7}}, "ground_state": {"method": "r²SCAN", "program": "our DFT code", "energy_above_hull_meV_per_atom": 52, "magnetic_order": "none"}, "notes_on_the_results": {"notes": ["The remaining notes are on the crystal's structure and ground state.", "Another structure of this formula, one from OQMD in space group Cmcm, lies 22 meV per atom below the crystal."]}, "run_times": {"this_property": ["Our DFT code, r²SCAN single point with Bader charges (6 atoms, 972 k-points): 64 s on 4 vCPUs (Intel Xeon)."]}}